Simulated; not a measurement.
{"material": "amorphous SiO₂/largely crystalline HfO₂ with an oxide layer of 50% Li and 50% Ti", "family": "dipole layers between amorphous silica and largely crystalline hafnia", "design": {"dopant": "Li", "codopant": "Ti", "share": 50}, "added_cations_1e14_per_cm2": {"Li": 3.63, "Ti": 3.63}, "method": "Learned potentials made this structure. NEP89 quenched the two films, and PET-MAD relaxed them, and then, with every mass set to 25 u, melted the middle of the stack at 5000 K, held it at 3200 K for 4.5 ps, cooled it to 1400 K in 9 ps and then to 100 K, and relaxed it. r²SCAN at 500 eV (PAW, Γ point, dipole correction) then relaxed it for up to 12 steps, towards 0.12 eV/Å. Atoms tagged 0 stayed where the potentials put them, and those tagged 2 moved as one body. The undoped stacks' and crystalline oxides' values were calculated beforehand in the DFT code, with the same PAW files. A threshold shift is the vacuum step of a blank, which is the same stack with a layer of HfO₂, less this stack's.", "check_against_measurements": "This method missed its check: for six elements, differences between mean shifts were 0.32 V off, where 0.25 was allowed and predicting no change gives 0.44. That supports a large change's direction, and not its size. The other quantities are unchecked. No measured shift was compared for Li. Measured with Ti alone, in other stacks: about +0.25 V for 1 nm of its oxide (Maeng et al., Applied Physics Letters 96, 082905, 2010).", "limits": "There is no silicon channel, gate metal or fixed charge, and the layer was put at the interface by hand. The potentials have no explicit long-range electrostatics. PET-MAD's energies favour large dipoles more than r²SCAN's do, so it probably exaggerates differences between layers. The slab's free faces can set its gap. The melt's height is fixed by an assumed volume for each oxide, which the added thickness mostly repeats.", "note": "This is one small glass. Its step scatters from glass to glass by 0.6 to 1.2 V, depending on the layer, so only the mean of many is a prediction. A state's shares are as the DFT code divides it among the atoms, and another division would give other shares.", "zero_of_the_shifts": "The blank only adds HfO₂ to HfO₂, which should shift nothing, yet its vacuum step lies 0.26 ± 0.05 V from that of the stack with no layer, for an unknown cause. So the zero of these shifts is unsure by about that much, and those from the blank were mostly more negative than the measured ones.", "threshold_shift_of_all_cells_V": {"mean": -0.652, "standard_error": 0.075, "cells": 128, "mean_from_the_stack_with_no_layer": -0.387}, "r2SCAN": {"vacuum_step_hafnia_less_silica_eV": -0.563, "slab_gap_eV": 3.266, "highest_filled_state_shares": {"Si": 0.0, "O": 0.95, "Hf": 0.05, "Li": 0.0, "Ti": 0.0}, "lowest_empty_state_shares": {"Si": 0.0, "O": 0.2, "Hf": 0.04, "Li": 0.0, "Ti": 0.75}, "threshold_shift_V": -0.288, "largest_force_left_eV_per_angstrom": 0.076, "dopants": {"Li": {"effective_coordination_number": 3.53, "oxygen_bond_angstrom": 1.971, "share_of_its_oxygens_on_Si": 0.33, "share_of_its_oxygens_on_Hf": 0.73}, "Ti": {"effective_coordination_number": 4.72, "oxygen_bond_angstrom": 1.894, "share_of_its_oxygens_on_Si": 0.18, "share_of_its_oxygens_on_Hf": 0.71}}, "Si_O_Si_bridges": 43, "oxygens_on_one_Si": 10, "O_O_bonds": 0}, "structure_from_the_learned_potentials": {"cell_angstrom": [10.5, 10.5, 28.0], "elements": "Si O Si O O O O O O Si O O O O Si Si O Si O Si O O O O Si O Si Si O O Si O O Si Si Si O O O Si O Si O O O Si Si Si Si O O O O O O O O O O O Si Si O O Si O O Si O O O O O O O Hf Hf O O Hf O O O Hf O O Hf O Hf O O Hf O Hf O O Hf Hf O O Hf O O Hf O O O O Hf Hf Hf O O O O O Hf O Hf O O O O O O O O Hf Hf O O O Hf Hf Hf O O O O O O Hf Hf O O O O O Li O Ti O O Li O Ti Li O Ti O Li Ti", "tags": "000101000011010100011110011110011111011001010010000110010001110111100011112121111121212121212111112212112121222211122122222112111221221212221222111111111111111111", "positions_angstrom": [[9.522, 5.212, 6.396], [1.116, 10.161, 7.606], [8.882, 2.516, 6.389], [2.619, 9.772, 11.554], [2.77, 6.05, 5.563], [8.419, 3.476, 12.664], [8.828, 3.955, 5.612], [6.67, 3.954, 8.962], [2.35, 8.626, 5.681], [1.227, 9.735, 6.017], [10.104, 5.436, 12.528], [7.158, 6.836, 11.978], [7.623, 1.512, 6.122], [4.091, 8.132, 10.132], [9.323, 7.994, 6.335], [3.398, 4.419, 9.119], [2.025, 3.406, 5.301], [4.542, 7.228, 8.846], [2.175, 1.933, 7.352], [3.402, 0.533, 10.892], [7.718, 0.628, 10.685], [0.823, 1.788, 9.565], [6.68, 1.298, 17.178], [5.944, 7.46, 8.028], [6.15, 8.318, 6.648], [2.721, 1.924, 11.419], [8.212, 7.835, 11.298], [10.347, 8.166, 9.383], [3.006, 0.399, 9.307], [8.635, 5.38, 7.763], [1.447, 2.0, 5.894], [7.493, 8.66, 10.078], [6.14, 2.519, 10.959], [6.429, 1.055, 11.596], [9.553, 4.13, 11.722], [1.509, 2.754, 10.706], [1.71, 0.561, 5.174], [4.233, 3.07, 9.329], [6.896, 0.933, 13.126], [3.375, 7.465, 6.132], [9.518, 6.581, 5.553], [7.58, 4.071, 13.913], [7.717, 8.217, 6.228], [4.322, 5.713, 9.44], [3.365, 7.484, 7.757], [2.111, 4.739, 6.277], [2.658, 8.304, 10.899], [8.258, 4.146, 8.739], [6.875, 0.624, 7.288], [3.033, 4.495, 7.573], [9.944, 7.774, 7.842], [4.978, 0.338, 11.255], [0.321, 3.106, 11.714], [5.924, 9.937, 6.74], [8.842, 2.826, 7.987], [9.874, 9.682, 9.746], [4.935, 7.755, 5.676], [0.576, 4.932, 6.775], [10.242, 9.147, 5.647], [1.403, 7.959, 9.864], [8.279, 10.03, 9.676], [5.782, 2.703, 9.386], [5.98, 1.523, 8.28], [9.55, 7.21, 10.487], [2.768, 7.19, 13.814], [9.002, 4.326, 10.194], [4.371, 6.932, 13.831], [1.67, 0.915, 8.504], [10.326, 1.927, 6.017], [8.086, 10.448, 8.133], [2.088, 4.181, 10.085], [2.374, 7.307, 12.159], [4.417, 2.953, 18.051], [4.431, 8.636, 18.487], [1.329, 4.586, 22.822], [3.081, 7.12, 18.692], [8.334, 6.031, 21.292], [4.406, 4.046, 15.688], [9.749, 9.167, 17.446], [10.364, 2.038, 18.698], [4.024, 0.405, 16.834], [7.134, 9.268, 18.039], [6.577, 2.195, 20.816], [1.06, 4.73, 17.334], [1.322, 2.142, 22.759], [9.998, 7.91, 14.701], [3.078, 3.438, 22.398], [10.15, 3.975, 18.47], [6.579, 3.445, 22.402], [3.01, 5.574, 17.412], [4.832, 9.836, 22.819], [0.88, 9.098, 15.913], [10.076, 7.438, 20.801], [3.558, 2.235, 16.134], [10.366, 10.473, 14.706], [6.099, 6.513, 16.874], [0.577, 1.78, 15.496], [3.031, 10.337, 18.368], [6.582, 10.165, 21.005], [8.335, 9.843, 22.816], [6.418, 7.5, 18.561], [3.082, 4.909, 21.007], [7.621, 2.954, 15.087], [10.083, 7.467, 18.525], [10.078, 10.164, 20.995], [1.85, 8.573, 17.912], [3.077, 2.188, 20.811], [1.547, 0.34, 16.584], [4.832, 0.78, 21.296], [10.082, 8.692, 22.385], [1.33, 0.776, 21.284], [10.071, 2.192, 20.805], [1.197, 6.237, 19.144], [4.885, 6.107, 19.176], [8.315, 6.718, 18.97], [8.33, 2.15, 22.768], [4.832, 6.027, 21.295], [6.749, 3.852, 18.088], [3.083, 8.69, 22.389], [6.592, 7.443, 20.81], [3.085, 7.436, 20.806], [3.084, 10.161, 20.998], [4.826, 4.588, 22.827], [0.045, 6.483, 16.775], [9.517, 1.656, 16.913], [1.331, 7.395, 22.754], [4.832, 0.731, 19.235], [10.294, 5.839, 14.589], [5.052, 4.841, 17.343], [8.342, 7.399, 22.767], [6.581, 4.916, 21.013], [2.256, 2.257, 14.635], [8.33, 0.784, 21.29], [1.331, 6.022, 21.288], [6.334, 6.619, 13.787], [4.825, 2.145, 22.772], [0.075, 4.08, 15.561], [4.837, 7.396, 22.765], [8.331, 4.593, 22.823], [10.081, 4.91, 21.002], [1.395, 0.805, 19.204], [6.587, 8.693, 22.395], [10.077, 3.439, 22.394], [1.333, 9.836, 22.809], [8.784, 8.913, 12.377], [8.178, 5.488, 14.494], [2.348, 8.461, 14.725], [7.276, 8.184, 14.48], [4.557, 3.584, 13.886], [5.027, 1.69, 14.791], [8.275, 0.048, 17.433], [1.643, 2.772, 17.212], [6.104, 4.562, 13.498], [8.3, 3.411, 16.911], [8.565, 0.965, 19.115], [8.752, 9.182, 14.196], [0.701, 6.481, 11.481], [7.888, 10.41, 15.506], [6.008, 2.263, 18.647], [1.774, 5.997, 14.275], [5.561, 10.224, 17.696], [6.724, 1.325, 14.971]]}, "structure_after_r2SCAN": {"cell_angstrom": [10.5, 10.5, 28.0], "elements": "Si O Si O O O O O O Si O O O O Si Si O Si O Si O O O O Si O Si Si O O Si O O Si Si Si O O O Si O Si O O O Si Si Si Si O O O O O O O O O O O Si Si O O Si O O Si O O O O O O O Hf Hf O O Hf O O O Hf O O Hf O Hf O O Hf O Hf O O Hf Hf O O Hf O O Hf O O O O Hf Hf Hf O O O O O Hf O Hf O O O O O O O O Hf Hf O O O Hf Hf Hf O O O O O O Hf Hf O O O O O Li O Ti O O Li O Ti Li O Ti O Li Ti", "tags": "000101000011010100011110011110011111011001010010000110010001110111100011112121111121212121212111112212112121222211122122222112111221221212221222111111111111111111", "positions_angstrom": [[9.522, 5.212, 6.396], [1.116, 10.161, 7.606], [8.882, 2.516, 6.389], [2.549, 9.704, 11.533], [2.77, 6.05, 5.563], [8.385, 3.241, 12.615], [8.828, 3.955, 5.612], [6.67, 3.954, 8.962], [2.35, 8.626, 5.681], [1.227, 9.735, 6.017], [9.928, 5.344, 12.419], [7.035, 6.621, 11.755], [7.623, 1.512, 6.122], [4.063, 8.11, 10.135], [9.323, 7.994, 6.335], [3.398, 4.411, 9.121], [2.025, 3.406, 5.301], [4.542, 7.228, 8.846], [2.175, 1.933, 7.352], [3.356, 0.461, 10.893], [7.666, 0.527, 10.644], [0.818, 1.778, 9.558], [6.375, 0.914, 16.954], [5.944, 7.46, 8.028], [6.15, 8.318, 6.648], [2.718, 1.877, 11.414], [8.1, 7.656, 11.149], [10.323, 8.12, 9.384], [2.99, 0.371, 9.301], [8.635, 5.38, 7.763], [1.447, 2.0, 5.894], [7.463, 8.554, 9.931], [6.12, 2.435, 10.941], [6.386, 0.95, 11.545], [9.486, 3.98, 11.694], [1.51, 2.722, 10.71], [1.71, 0.561, 5.174], [4.238, 3.07, 9.321], [6.858, 0.77, 13.053], [3.375, 7.465, 6.132], [9.518, 6.581, 5.553], [7.427, 3.799, 13.806], [7.717, 8.217, 6.228], [4.316, 5.71, 9.433], [3.365, 7.484, 7.757], [2.111, 4.739, 6.277], [2.606, 8.233, 10.877], [8.258, 4.146, 8.739], [6.875, 0.624, 7.288], [3.033, 4.495, 7.573], [9.944, 7.774, 7.842], [4.929, 0.254, 11.219], [0.312, 3.04, 11.714], [5.924, 9.937, 6.74], [8.842, 2.826, 7.987], [9.853, 9.627, 9.77], [4.935, 7.755, 5.676], [0.576, 4.932, 6.775], [10.242, 9.147, 5.647], [1.382, 7.912, 9.812], [8.259, 9.947, 9.65], [5.784, 2.696, 9.383], [5.98, 1.523, 8.28], [9.504, 7.104, 10.4], [2.625, 6.935, 13.713], [8.995, 4.235, 10.174], [4.218, 6.643, 13.706], [1.67, 0.915, 8.504], [10.326, 1.927, 6.017], [8.086, 10.448, 8.133], [2.092, 4.148, 10.092], [2.277, 7.178, 12.068], [4.106, 2.559, 17.79], [4.136, 8.228, 18.223], [1.006, 4.149, 22.557], [2.775, 6.734, 18.436], [8.011, 5.594, 21.027], [4.104, 3.662, 15.42], [9.468, 8.793, 17.221], [10.071, 1.631, 18.446], [3.744, 0.002, 16.561], [6.836, 8.85, 17.77], [6.254, 1.758, 20.551], [0.78, 4.345, 17.127], [0.999, 1.706, 22.494], [9.808, 7.639, 14.524], [2.755, 3.001, 22.133], [9.816, 3.563, 18.194], [6.256, 3.008, 22.137], [2.713, 5.2, 17.151], [4.509, 9.4, 22.553], [0.652, 8.801, 15.722], [9.753, 7.001, 20.536], [3.282, 1.832, 15.849], [10.103, 10.181, 14.49], [5.824, 6.092, 16.614], [0.287, 1.485, 15.257], [2.752, 9.958, 18.111], [6.259, 9.728, 20.74], [8.012, 9.406, 22.551], [6.106, 7.086, 18.296], [2.759, 4.472, 20.741], [7.382, 2.716, 15.004], [9.766, 7.077, 18.298], [9.755, 9.727, 20.73], [1.545, 8.198, 17.663], [2.754, 1.751, 20.546], [1.275, 0.04, 16.373], [4.509, 0.343, 21.031], [9.759, 8.255, 22.119], [1.007, 0.34, 21.019], [9.748, 1.755, 20.54], [0.889, 5.828, 18.884], [4.568, 5.696, 18.908], [8.005, 6.313, 18.708], [8.007, 1.713, 22.503], [4.509, 5.591, 21.03], [6.433, 3.457, 17.876], [2.76, 8.254, 22.124], [6.269, 7.006, 20.545], [2.762, 7.0, 20.541], [2.761, 9.724, 20.733], [4.503, 4.152, 22.561], [-0.266, 6.099, 16.573], [9.23, 1.269, 16.682], [1.008, 6.958, 22.489], [4.521, 0.322, 18.969], [10.106, 5.595, 14.464], [4.737, 4.441, 17.082], [8.018, 6.962, 22.502], [6.258, 4.479, 20.748], [1.974, 1.844, 14.372], [8.007, 0.347, 21.025], [1.008, 5.586, 21.023], [6.181, 6.333, 13.573], [4.502, 1.709, 22.507], [-0.154, 3.744, 15.317], [4.514, 6.959, 22.5], [8.008, 4.156, 22.558], [9.758, 4.473, 20.737], [1.082, 0.378, 18.948], [6.264, 8.256, 22.129], [9.754, 3.002, 22.129], [1.01, 9.4, 22.544], [8.614, 8.741, 12.236], [7.991, 5.233, 14.36], [2.195, 8.201, 14.621], [7.095, 7.87, 14.293], [4.427, 3.249, 13.644], [4.81, 1.365, 14.529], [8.009, -0.371, 17.219], [1.382, 2.424, 16.968], [5.973, 4.264, 13.299], [8.105, 3.192, 16.837], [8.265, 0.548, 18.87], [8.551, 8.93, 14.047], [0.601, 6.364, 11.415], [7.621, 10.084, 15.322], [5.696, 1.874, 18.419], [1.595, 5.752, 14.116], [5.27, 9.809, 17.399], [6.493, 1.068, 14.89]]}, "run_times": ["melt and quench of 2 cells with the learned potential PET-MAD, 64 runs (162 atoms): 2,114 to 5,623 s each on 4 vCPUs (AMD EPYC, Intel Xeon).", "r²SCAN relaxation, 128 runs (162 atoms): 72 to 1,006 s each on 16 vCPUs (AMD EPYC, Intel Xeon).", "HSE06 single point, 4 runs (162 atoms): 407 to 1,090 s each on 16 vCPUs (AMD EPYC, Intel Xeon)."]}